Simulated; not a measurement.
{"defect": "a dangling bond on Si, backed by three N", "passivant": "H", "place": "2.4 Å into the amorphous Si₃N₄ from interface 2, Si₃N₄ under SiO₂", "stack": "SiO₂ on Si₃N₄ (model 2)", "series": ["one dangling bond's passivants (at H99, a dangling bond on Si, backed by three N) in a stack of SiO₂ on Si₃N₄ (model 2), by the passivant", "H on the dangling bonds in a stack of SiO₂ on Si₃N₄ (model 2)"], "model": "The clean cell has 264 atoms and is 11.3 × 11.3 Å in the plane. It repeats 14 Å of amorphous Si₃N₄ and 12 Å of amorphous SiO₂, with no vacuum. The two glasses are one small, fully bonded network, of about 2.8 g/cm³ in the nitride and 2.3 in the oxide. 11% of the nitride's atoms are H, which its band edges and permittivity leave out. The cell is one of 48 networks that were annealed by switching bonds under a model of springs, with 17 H atoms on chosen sorts of site. The learned potential PET-MAD relaxed the lowest, and r²SCAN chose among eight for a low energy, a clean gap and a usual density. The cell was aged until 47 anneals and pushes with PET-MAD proposed nothing that r²SCAN put 0.01 eV lower. r²SCAN then relaxed its atoms and its period. A real interface has many local structures, and this is only one.", "method": "Plane-wave PAW DFT in our DFT code, with waves that fade out about a cutoff of 510 eV and end at 561, the one k-point (¼, ¼, ¼) and 0.01 eV of Gaussian smearing. The meta-GGA r²SCAN and the screened hybrid HSE06 each relaxed all the atoms, at a fixed lattice. The learned potential PET-MAD, which knows no charge, relaxed 12 starts of the bare defect and 13 with the passivant, and proposed their forms. Rough neutral single points, and then the relaxed states' orbitals, suggested which charges could be stable with the Fermi level between about -0.2 and 4.7 eV on HSE06's scale below. No charge past ±4 was tried, nor past ±2 in a cell that differs from the clean one only by an O atom or an added H. r²SCAN relaxed the likeliest forms, and any that were built by rule, with the charge +1, 0 or −1 when bare and 0 with the passivant. In each charge that the passivated one held, it also relaxed any new form among the lowest two that another learned potential found from those forms and 32 or more distortions. HSE06 relaxed the lowest of them, and further starts. Each charge's lowest state was then solved again with a free spin and a search for lower electronic states. A charge counts only if it stays at the defect, and its periodic images are removed by this study's own solution of Komsa and Pasquarello's model for layered dielectrics. The single points are only of the charges that HSE06 holds. So small a cell can't show a shallow level. A layer's band edges are calculated apart, in the same functional on a k-mesh, and lined up by the potential at its inner atoms. They are the bulk material's, and lack a thin layer's confinement, though a monolayer's are those of the lone sheet. A crystal's have r²SCAN's shift from spin–orbit coupling, which nothing else has, and a glass's lie in the tails of its bands. No energy has vibrations or temperature.", "known_errors": "Against 10 measured activation energies of H₂'s reaction with dangling bonds and of the H's loss, with zero-point terms, HSE06 was 0.35 eV off on average (16% of their size). That missed our marks, but beat predicting no change between like cases. The others' mean misses were: HISS 0.36 eV (17%), r²SCAN 0.39 eV (18%). At the Si and Ge of a channel, its barriers counted from H₂ in the gas were on average 0.33 eV too low (21%), and its energies to free an H atom 0.48 eV too high (18%). Some of the measured barriers count from H₂ dissolved in the oxide, which could move that first error by 0.1 eV (6%) either way. Those are all in Si, SiGe, SiC or SiO₂, and no other material's, passivant's or step's energy was checked. r²SCAN's anharmonic X–H stretches were on average 2.6% from 12 measured ones, some of them on free surfaces. That failed our check, as it did no better between like cases than predicting no change. Against 10 measured levels of dangling bonds at Si and SiC under SiO₂, HSE06 was 0.58 eV off on average (28% of the gap). That failed our check, as it did no better between like cases than predicting no change. On Si its +1/0 levels were on average 0.31 eV too low (28%), and its 0/−1 levels 0.13 eV too high (12%). On SiC those of a C adatom over a second-layer C, which may not be the measured centre, were 2.01 eV too high (62%). Against 46 measured levels of main-group defects in bulk crystals, placed in the middle of such stacks' channels, HSE06 gave a value for 43, and was 0.13 eV off on average (7% of the gap). That missed our marks, but beat predicting no change between like cases. Against 24 measured levels of transition metals placed likewise, HSE06 was 0.18 eV off on average (13% of the gap). That passed our check. Against 9 measured levels in insulators, which are less surely assigned, HSE06 gave a value for 7, and was 0.54 eV off on average (8% of the insulator's calculated gap), mostly too low. That missed our marks, but beat predicting no change between like cases. Against 36 measured valence offsets at insulators, HSE06 was 0.73 eV off on average (36% of their size), mostly too low. That missed our marks, but beat predicting no change between like cases. HSE06's isotropic hyperfine couplings were a median of 22% from 9 measured ones. That missed our marks, but beat predicting no change between like cases. This stack's HSE06 barrier for holes from amorphous Si₃N₄ into amorphous SiO₂, as a mean over its interfaces, is 0.03 eV (1%) over one laboratory's measurement. At the nitride's K centre (a dangling bond on Si with three N behind it), HSE06 had the neutral's spin on that Si, as measured, at 6 of 6 sites, and the measured negative U at 2 of 6 sites (with no value at 1). The mean of its two levels was 1.22 eV too low (27% of the gap). This is no independent check. A 4×4 k-mesh moved r²SCAN's formation energies of seven defects by up to 0.03 eV (about 1%) in a stack on Si that is 12 Å wide, and a Si vacancy's by 0.18 eV (about 5%) in one of 11 Å. The search for forms had one round unless the method says two, and it can miss a lower one, above all in a glass. After one round, a harder search put some charge over 0.1 eV lower in r²SCAN in 18 of 70 random defects, by 0.55 eV on average (19% of those formation energies) and up to 1.3. After two, a third round did so in 8 of 50 others, by 0.47 eV on average (23% of those formation energies) and up to 1.0. A state with fewer than two unpaired electrons had our DFT code's light search for lower electronic states, and its standard one lowered none of 180 such states. In 139 defects, VASP's r²SCAN levels on the same structures differed by 0.02 eV on average (0.8% of the first layer's HSE06 gap). In 73 cases drawn at random, a wider search from another seed found a passivated form over 0.1 eV lower in r²SCAN for 21, by up to 3.44 eV (74% of its binding energy). In 69 cases, VASP's r²SCAN binding energy on the same structures differed by 0.03 eV on average (0.5%).", "notes": ["The passivated site is the clean stack's own, which was built round this H.", "In each charge the search preferred forms in which the passivant stays as a cap on that atom. One with other bonds can be lower.", "Bare: A level within about 1 eV of an edge of amorphous Si₃N₄ may be that of a carrier which the glass traps by itself, beside the defect.", "With the passivant: No other charge was run, as no form had an orbital at the defect that could take one in that range. This cell can't show a shallow level."], "conventions": "Edges, levels and orbitals count from each functional's own valence edge of amorphous Si₃N₄, where that layer comes nearest to the bare defect. A built-in field makes that edge vary with depth, which moves any energy that changes the charge. A binding energy is what it takes to remove the passivant, and a reaction energy is negative where passivation gives energy off. An energy at an edge or at mid-gap has the Fermi level there in amorphous Si₃N₄, and each defect in its lowest held charge. Atoms keep their numbers in the clean stack, added ones follow those, and z runs across the layers. Each near atom is at its periodic image nearest the defect, so a bond may cross the cell's edge. An IAO charge is an atom's charge in our DFT code's intrinsic atomic orbitals.", "band_edges_eV": {"HSE06": {"amorphous Si₃N₄": {"valence": 0.0, "conduction": 4.44}, "amorphous SiO₂": {"valence": -2.62, "conduction": 4.86}}, "HISS": {"amorphous Si₃N₄": {"valence": 0.0, "conduction": 5.27}, "amorphous SiO₂": {"valence": -2.85, "conduction": 5.69}}, "TASK": {"amorphous Si₃N₄": {"valence": 0.0, "conduction": 4.51}, "amorphous SiO₂": {"valence": -2.59, "conduction": 5.91}}, "r²SCAN": {"amorphous Si₃N₄": {"valence": 0.0, "conduction": 3.55}, "amorphous SiO₂": {"valence": -2.37, "conduction": 3.99}}}, "binding_energy_eV": {"against a free H atom": {"with both in charge 0": {"HSE06": 4.07, "HISS": 4.14, "r²SCAN": 4.08}, "at the valence edge": {"HSE06": 2.96, "HISS": 2.61, "r²SCAN": 3.67}, "at mid-gap": {"HSE06": 4.07, "HISS": 4.14, "r²SCAN": 4.08}, "at the conduction edge": {"HSE06": 2.18, "HISS": 2.04, "r²SCAN": 2.5}}}, "reaction_energy_at_mid-gap_eV": {"exchanging atoms with H₂ molecules": {"HSE06": -1.81, "HISS": -1.88, "r²SCAN": -1.75}}, "effect on the gap of amorphous Si₃N₄": {"bare, it has a deep level in the gap; with the passivant, it is neutral across the gap": ["HSE06", "HISS", "r²SCAN"]}, "lowest_held_charges_as_the_Fermi_level_rises_through_that_gap": {"bare": {"HSE06": ["+1", "0", "−1"], "HISS": ["+1", "0", "−1"], "TASK": ["+1", "0", "−1"], "r²SCAN": ["+1", "0", "−1"]}, "passivated": {"HSE06": ["0"], "HISS": ["0"], "r²SCAN": ["0"]}}, "charge_transition_levels_eV": {"bare": {"+1/0": {"HSE06": 1.12, "HISS": 1.53, "TASK": 0.61, "r²SCAN": 0.41}, "0/−1": {"HSE06": 2.55, "HISS": 3.18, "TASK": 2.31, "r²SCAN": 1.97}}, "passivated": "No deep level was found."}, "agreement_of_the_functionals": {"spread_of_the_binding_energy_at_mid-gap": "0.07 eV, or 2% of HSE06's binding energy", "all_give_the_reaction_with_the_elements_one_sign": true, "all_give_one_effect_on_the_gap": true}, "bare_at_mid-gap_in_HSE06": [{"charge": "0", "net_spin_moment_mu_B": 1, "atoms": [{"atom": "Si98", "bonds_angstrom": {"N19": 1.762, "N13": 1.794, "N34": 1.8}, "bond_angles_degrees": [101.2, 110.2, 119.5], "iao_charge": 1.08, "iao_charge_in_the_clean_stack": 1.25}], "largest_move_of_a_host_atom_angstrom": {"within 5 Å": 0.02, "beyond": 0.01}, "hirshfeld_spins": {"Si98": 0.64}, "hyperfine_couplings_MHz": [{"atom": "Si98", "isotope": "Si-29", "isotropic": -912.9, "principal_values": [-1038.9, -850.8, -849.0]}, {"atom": "N13", "isotope": "N-14", "isotropic": 38.2, "principal_values": [34.6, 35.1, 45.1]}, {"atom": "Si116", "isotope": "Si-29", "isotropic": -29.0, "principal_values": [-34.3, -26.5, -26.3]}, {"atom": "N19", "isotope": "N-14", "isotropic": 26.3, "principal_values": [23.3, 23.6, 31.9]}], "localised_orbitals": [{"eV": 0.38, "spin": "up", "filling": 1.0, "share_on_the_near_atoms": 0.9, "largest_shares": {"Si98": 0.55, "N13": 0.09, "N19": 0.09, "N34": 0.09}}, {"eV": 3.33, "spin": "down", "filling": 0.0, "share_on_the_near_atoms": 0.89, "largest_shares": {"Si98": 0.56}}], "included_correction_for_periodic_images_eV": 0.0}], "passivated_in_HSE06": [{"charge": "0", "net_spin_moment_mu_B": 0, "atoms": [{"atom": "Si98", "bonds_angstrom": {"H99": 1.474, "N19": 1.756, "N13": 1.783, "N34": 1.792}, "bond_angles_degrees": [101.6, 105.7, 107.3, 110.3, 112.3, 119.7], "iao_charge": 1.25, "iao_charge_in_the_clean_stack": 1.25}, {"atom": "H99", "bonds_angstrom": {"Si98": 1.474}, "iao_charge": -0.14, "iao_charge_in_the_clean_stack": -0.14}], "distances_across_the_defect_angstrom": {"Si98–H99": 1.47}, "largest_move_of_a_host_atom_angstrom": {"within 5 Å": 0.0, "beyond": 0.0}, "included_correction_for_periodic_images_eV": 0.0, "near_atoms_angstrom": {"H99": [-0.17, -0.67, -0.24], "Si98": [0.17, 0.67, 0.25], "N13": [1.51, 1.24, -0.8], "N34": [-1.35, 1.62, 0.33], "N19": [0.95, 0.63, 1.82], "Si159": [-2.74, 1.36, -0.68], "Si127": [2.87, 0.18, -1.25], "O254": [-2.92, -0.18, -1.18], "Si131": [2.62, 0.12, 1.85], "H75": [-3.13, -0.74, 1.12], "N42": [3.38, -0.27, 0.35], "Si103": [0.87, 2.22, 2.57], "Si116": [2.04, 2.84, -0.36], "Si118": [-2.05, 2.41, 1.78], "N36": [1.65, 3.15, 1.33], "N56": [-1.52, -3.5, 0.78], "N54": [-0.78, 2.65, 2.91], "H69": [1.78, -3.42, -1.23], "Si117": [0.03, -4.07, 0.39]}}], "hydrogen's_vibrations_in_r²SCAN": {"charge": "0", "stretches_with_only_that_bond's_atoms_moving_per_cm": [{"bond": "Si98–H99", "length_angstrom": 1.475, "with_H": {"harmonic": 2251, "anharmonic_fundamental": 2184}, "with_D": {"harmonic": 1620, "anharmonic_fundamental": 1585}}], "harmonic_modes_of_its_H_with_all_other_atoms_held_per_cm": [770, 847, 2216], "their_zero_point_energy_eV": {"H": 0.238, "D": 0.168}}, "run_times": ["r²SCAN relaxation in our DFT code, 7 runs (263 to 264 atoms): 46 to 224 s each on 16 vCPUs (AMD EPYC, Intel Xeon).", "search of the defect's forms with the learned potential PET-MAD, 2 runs (263 to 264 atoms): 224 to 318 s each on 16 vCPUs (AMD EPYC).", "r²SCAN single point with a search for lower states in our DFT code, 5 runs (263 to 264 atoms): 84 to 125 s each on 16 vCPUs (AMD EPYC).", "r²SCAN rough single points on the proposed forms in our DFT code, 2 runs (263 to 264 atoms): 61 to 88 s each on 16 vCPUs (AMD EPYC, Intel Xeon).", "HSE06 relaxation in our DFT code, 4 runs (263 to 264 atoms): 16 to 24 s each on one H200.", "HSE06 single point with a search for lower states in our DFT code (264 atoms): 33 s on one H100.", "HSE06 single point with a search for lower states in our DFT code, 3 runs (263 atoms): 32 to 41 s each on one H200.", "HISS single point with a search for lower states in our DFT code, 4 runs (263 to 264 atoms): 40 to 95 s each on one H200.", "TASK single point with a search for lower states in our DFT code, 4 runs (263 to 264 atoms): 91 to 305 s each on 16 vCPUs (AMD EPYC, Intel Xeon).", "relaxations with a learned potential, and not DFT (264 atoms): 9 s on one shared H100.", "HSE06 relaxation in our DFT code (264 atoms): 731 s on 16 vCPUs (Intel Xeon).", "HSE06 single point with a search for lower states in our DFT code (264 atoms): 720 s on 32 vCPUs (Intel Xeon).", "HISS single point with a search for lower states in our DFT code (264 atoms): 452 s on 32 vCPUs (AMD EPYC).", "r²SCAN displacements of hydrogen in our DFT code (264 atoms): 386 s on 16 vCPUs (Intel Xeon 6975P-C)."]}